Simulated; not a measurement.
{"series": "MoOBr3* → MoOBr2* + Br* on Mo(110)", "what_changes": "the layer that covers the face", "about": "These values are gathered from the members' own records, and the series may have further members that aren't given here. A pair of members is compared in the methods that have both. The methods disagree on it if two put it in opposite orders, each by more than any stated margin, and it's otherwise too close to tell if one is within that margin. Signs are counted likewise. A percentage is null where the mean size is within the margin. Agreement between methods doesn't show that they're right.", "quantities": [{"quantity": "the top above the reactants, in eV", "methods_and_checks": ["Plane-wave PAW DFT. rev-vdW-DF2 made the structures and vibrations, from starts that learned potentials proposed, and r²SCAN+rVV10, optB88-vdW and RPBE are single points on those structures. optB88-vdW is close kin to rev-vdW-DF2, so their agreement shows little. RPBE has no dispersion, so it binds large fragments too weakly, to the slab and to each other. A star marks what is adsorbed. Energies are electronic, with no zero-point energy unless they say so. PET-MAD ran with D3 dispersion. A covered cell keeps its whole layer, and no barrier to getting through that is counted. Against 15 barriers of small molecules on Ru, Rh, Ir and NiAl, derived from measurements (three are those of functionals that match molecular beams, one of them RPBE), the mean absolute error was 0.41 eV (46% of the mean size) in rev-vdW-DF2, 0.50 (55%) in r²SCAN+rVV10, 0.35 (39%) in optB88-vdW and 0.16 (18%) in RPBE. On average rev-vdW-DF2 put the 7 from the gas 0.56 eV (77%) too low, the 5 splittings on the surface 0.29 eV (31%) too low and the 3 recombinations 0.28 eV (22%) too high. In rev-vdW-DF2, 29 differences between them of over 0.2 eV (0.87 on average) were 58% off, and 86% had the right sign. So rev-vdW-DF2 missed our pass mark (0.2 eV and 25%, with differences under 50% off and 85% right in sign). RPBE met it. Trends between faces are barely tested. No measured case had a halogen, a precursor or a large ligand, or was on Mo or a silicide. That check is of clean faces. Among spectators only two values were checked, water's binding among O on Ru and CO's barrier to burning among O on Rh (with 0.44 of a layer, against the measured 0.5), and the mean absolute error was 0.18 eV (20% of the mean size) in rev-vdW-DF2, 0.33 (37%) in r²SCAN+rVV10, 0.18 (21%) in optB88-vdW and 0.27 (30%) in RPBE. These are too few for a pass."], "members": [{"member": "none", "rev-vdW-DF2": 0.09, "r²SCAN+rVV10": 0.13, "optB88-vdW": 0.07, "RPBE": 0.06}, {"member": "C*, 10 in the cell, or 8.9 a nm²", "note": "Its own record lists doubts. ", "rev-vdW-DF2": 0.03, "r²SCAN+rVV10": 0.01, "optB88-vdW": 0.01, "RPBE": 0.0}], "agreement": {"margin": 0.05, "all methods but RPBE": {"on_each_member's_sign": {"agree": 1, "disagree": 0, "too_close_to_tell": 1}, "on_each_pair's_order": {"agree": 1, "disagree": 0}}, "all methods": {"on_each_member's_sign": {"agree": 1, "disagree": 0, "too_close_to_tell": 1}, "on_each_pair's_order": {"agree": 1, "disagree": 0}}, "r²SCAN+rVV10 against rev-vdW-DF2": {"on_each_member's_sign": {"agree": 1, "disagree": 0, "too_close_to_tell": 1}, "on_each_pair's_order": {"agree": 1, "disagree": 0}, "mean_difference": 0.01, "mean_absolute_difference_as_percent_of_the_mean_size": 50.0, "mean_absolute_difference_in_changes_between_members_as_percent_of_their_mean_size": 100.0}, "optB88-vdW against rev-vdW-DF2": {"on_each_member's_sign": {"agree": 1, "disagree": 0, "too_close_to_tell": 1}, "on_each_pair's_order": {"agree": 1, "disagree": 0}, "mean_difference": -0.02, "mean_absolute_difference_as_percent_of_the_mean_size": 33.3, "mean_absolute_difference_in_changes_between_members_as_percent_of_their_mean_size": 0.0}, "RPBE against rev-vdW-DF2": {"on_each_member's_sign": {"agree": 1, "disagree": 0, "too_close_to_tell": 1}, "on_each_pair's_order": {"agree": 1, "disagree": 0}, "mean_difference": -0.03, "mean_absolute_difference_as_percent_of_the_mean_size": 50.0, "mean_absolute_difference_in_changes_between_members_as_percent_of_their_mean_size": 0.0}}}]}